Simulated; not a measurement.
{"formula": "Sr3Al2Ge2", "space_group": "Immm", "property": "relaxed structure and formation energy", "method": {"name": "r²SCAN", "program": "dft", "known_error": "On alloys and other crystals with few anions or none in our tests, it missed measured formation enthalpies by 0.05 eV per atom and volumes by 1.5% on average."}, "notes": ["A learned potential took the relaxation's first steps, and DFT finished it. No distortion of lower symmetry was looked for, except any that an order of spins or orbitals brings, so the crystal may be unstable against one.", "The hull is built from a list of measured and predicted phases of these elements, in the same method. Most of those were relaxed by a learned potential and then loosely by DFT, which in a few left the potential's cell as it was.", "The states at the Fermi level are averaged over about 0.1 eV.", "A label such as Sr1 counts that element's sites, in the structure's order.", "The formation energy is relative to fcc Sr (ferromagnetic in r²SCAN, unlike the real metal; the moments lower it by about 8 meV per atom), fcc Al and diamond Ge.", "Our list of phases has no other structure of this formula, so none was compared."], "structure": {"cell": {"a": 4.235, "b": 4.871, "c": 19.232}, "sites": [["Sr", "2a", 0, 0, 0], ["Sr", "4j", 0.5, 0, 0.1844], ["Al", "4i", 0, 0, 0.4335], ["Ge", "4j", 0.5, 0, 0.3595]], "relaxed_in": "r²SCAN", "before_relaxation": {"source": "a calculated one from the Materials Project", "space_group": "Immm", "cell": {"a": 4.232, "b": 4.866, "c": 19.253}, "sites": [["Sr", "2a", 0, 0, 0], ["Sr", "4j", 0.5, 0, 0.1846], ["Al", "4i", 0, 0, 0.4334], ["Ge", "4j", 0.5, 0, 0.3595]]}}, "values": {"formation_energy_eV_per_atom": -0.602, "energy_above_hull_meV_per_atom": 0, "cohesive_energy_eV_per_atom": 3.51, "band_gap_eV": 0.0, "states_at_fermi_level_per_eV_per_atom": 0.27, "unenhanced_sommerfeld_coefficient_mJ_per_K2_per_mol_of_atoms": 0.63, "density_g_per_cm3": 3.87, "volume_Å3_per_atom": 28.34, "magnetic_order": "none", "dimensions_of_bonding": 3, "is_polar": false, "nearest_neighbours_Å": {"Al–Ge": 2.55, "Sr–Al": 3.33}, "neighbours": {"Sr1": "8 Al at 3.47 Å, 4 Ge at 3.64 Å and 6 Sr (4 at 4.13 and 2 at 4.23 Å)", "Sr2": "2 Al at 3.33 Å, 5 Ge (4 at 3.34 and 1 at 3.37 Å) and 8 Sr (4 at 4.10, 2 at 4.13 and 2 at 4.23 Å)", "Al": "2 Ge at 2.55 Å, 1 Al at 2.56 Å and 6 Sr (2 at 3.33 and 4 at 3.47 Å)", "Ge": "2 Al at 2.55 Å (112° apart) and 7 Sr (4 at 3.34, 1 at 3.37 and 2 at 3.64 Å)"}, "lowest_mixture_of_other_formulas": [{"formula": "SrAlGe", "space_group": "P-6m2", "share_of_atoms": 0.429, "formation_energy_eV_per_atom": -0.557, "structure_is_from": "the Materials Project"}, {"formula": "Sr2Ge", "space_group": "Pnma", "share_of_atoms": 0.286, "formation_energy_eV_per_atom": -0.649, "structure_is_from": "the Materials Project"}, {"formula": "Sr2Al3Ge", "space_group": "Pmm2", "share_of_atoms": 0.286, "formation_energy_eV_per_atom": -0.431, "structure_is_from": "Alexandria"}], "energy_above_that_mixture_meV_per_atom": -55}, "notes_on_the_results": {"notes": ["The relaxed crystal is itself among the listed phases, one from the Materials Project, and the Materials Project or the COD lists a sample in its space group.", "No moments survive from a start with parallel spins.", "Its electrons could fill whole bands, but these overlap the next by at least 1.34 eV."]}, "run_times": {"relaxation_and_ground_state": ["r²SCAN single point, 4 runs (7 atoms): from 7 s (160 k-points, light settings) to 18 s (480 k-points) on 4 vCPUs, summing to 45 s.", "r²SCAN relaxation (7 atoms, 240 k-points, 4 steps): 7 s on 16 vCPUs (AMD EPYC).", "r²SCAN single point with band energies (7 atoms, 243 k-points, bands at 186 k-points): 8 s on 16 vCPUs (Intel Xeon).", "Together these used 7.0 vCPU-minutes."]}}